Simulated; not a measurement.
{"formula": "MgFe2O4", "space_group": "Imma", "property": "the optical frequencies, with the atoms that move in each", "method": {"name": "lattice dynamics at Γ, starting from the crystal as relaxed in rVV10", "program": "VASP 6.6.1", "run_in": "rVV10", "as_run": ["VASP calculated the vibrations at Γ from displacements in rVV10, for the relaxed crystal, in its magnetic order."], "in_general": "The harmonic frequencies at the zone centre of the primitive cell are calculated in the ground state's own method and magnetic order, for a metal or an insulator. They leave out the longitudinal shift, anharmonicity and the rest of the zone, so they can't show that a crystal is stable. Against 15 or more crystals' measurements, r²SCAN's and HSE06's highest frequency was typically 2 or 3% off, more if soft. Our DFT code gives the force constants, or VASP the forces on displaced atoms, from which our own scripts take them. The scripts impose the crystal's symmetry and the acoustic sum rule, and find the modes.", "caveats": ["The ground state's runs didn't search the filling of the open d or f shell, so a state of lower energy, perhaps with a gap, may have been missed.", "The real crystal is a cubic spinel that is mostly inverse, with Mg and Fe mixed on the octahedral sites. This is an ordered model of the wholly inverse one, in Imma, whose a and b axes lie at 45° to the cube's."]}, "notes": ["VASP calculated the vibrations at Γ from displacements in rVV10, for the relaxed crystal, in its magnetic order."], "values": {"lowest_optical_vibration_at_Γ_in_cm⁻¹": 106, "highest_vibration_at_Γ_without_the_longitudinal_shift_in_cm⁻¹": 607}, "structure": {"cell": {"a": 5.927, "b": 6.017, "c": 8.34}, "sites": [["Mg", "4a", 0, 0, 0], ["Fe", "4c", 0.25, 0.25, 0.25], ["Fe", "4e", 0, 0.25, 0.6216], ["O", "8h", 0, 0.0108, 0.2509], ["O", "8i", 0.2407, 0.25, 0.0144]], "relaxed_in": "rVV10", "starting_structure": "a guess, made by putting its elements into the structure of NiFe2O4 from the Materials Project"}, "notes_on_the_results": {"notes": ["Optical vibrations at Γ in cm⁻¹, each with the element that has the largest share of its kinetic energy: 106 (91% Fe), 135 (75% Fe), 176 (91% Fe), 177 (55% Mg), 196 (77% Fe), 196 (80% Fe), 198 (75% Fe), 205 (71% Fe), 227 (44% Fe), 244 (100% O), 250 (53% Mg), 257 (65% Fe), 269 (78% O), 281 (100% O), 291 (99% O), 301 (100% O), 325 (100% O), 348 (47% O), 349 (54% Fe), 362 (68% O), 378 (48% Mg), 381 (53% Mg), 389 (50% O), 401 (47% Fe), 417 (89% O), 418 (56% Mg), 427 (82% O), 428 (85% O), 452 (67% Mg), 457 (92% O), 474 (79% O), 493 (91% O), 504 (85% O), 514 (94% O), 514 (85% O), 518 (87% O), 523 (92% O), 587 (100% O), 607 (98% O).", "Each element's frequency in cm⁻¹, if one of its atoms moved in every primitive cell, all in step, with the other atoms held, as a root mean square over sites and directions: Mg 341, Fe 258 and O 410. The root mean square of all the frequencies at Γ, with the three acoustic ones as zero, is 363 cm⁻¹."]}, "run_times": {"this_calculation": ["VASP, rVV10 forces in one displaced cell for Γ phonons, 20 runs (14 atoms, 576 k-points, spin-polarised): 12 to 88 min each on 16 vCPUs, summing to 15 h."]}}